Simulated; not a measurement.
{"formula": "Ca4Bi2O", "space_group": "I4/mmm", "property": "second-order optical susceptibility", "method": {"name": "the symmetry of the structure as r²SCAN+rVV10 relaxed it, within 0.03 Å", "program": "dft", "known_error": "It is exact for that structure, but the relaxation can lose a weak distortion, and can't find one that the starting structure's symmetry forbids."}, "notes": ["The values leave out spin–orbit coupling.", "The remaining notes are on the crystal's structure and ground state.", "Without spin–orbit coupling, the gap in r²SCAN+rVV10 of a compound of Pb, Bi or Po can be far wider than the real one, as it is in PbTe and Bi₂Te₃.", "With spin–orbit coupling a gap in r²SCAN+rVV10 is usually too narrow, so it needn't be nearer the real one than the gap without."], "values": {"powder_d_pm_per_V": 0.0, "largest_d_with_pump_and_harmonic_polarised_alike_pm_per_V": 0.0}, "structure": {"cell": {"a": 4.714, "c": 16.432}, "sites": [["Ca", "4c", 0, 0.5, 0], ["Ca", "4e", 0, 0, 0.1632], ["Bi", "4e", 0, 0, 0.3594], ["O", "2a", 0, 0, 0]], "relaxed_in": "r²SCAN+rVV10", "starting_structure": "a calculated one from the Open Quantum Materials Database"}, "ground_state": {"method": "r²SCAN+rVV10", "program": "dft", "energy_above_hull_meV_per_atom": 0, "magnetic_order": "none"}, "notes_on_the_results": {"notes": ["It is zero, since the crystal has an inversion centre.", "The remaining notes are on the crystal's structure and ground state.", "The crystal's relaxation began in space group I4mm with 7 atoms in the primitive cell, and ended within 0.03 Å of the higher symmetry of space group I4/mmm."]}}